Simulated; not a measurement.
{"formula": "LaPdPb", "space_group": "P-62m", "property": "phonon-limited electrical resistivity", "method": {"name": "Harmonic phonons and their coupling to the electrons by linear response in PBEsol, with spin–orbit coupling, and then the Boltzmann equation, whose result our own script scales to the converged plasma energy", "program": "dft", "known_error": "In our tests on 16 heavy metals it gave 0.6 to 1.3 times the measured resistivities, and typically 0.85 times."}, "notes": ["The mesh of phonons stands for a supercell 13 Å wide. The electrons' smearing of 0.4 eV, with which the phonons were calculated, can hide a weak charge-density wave. For the sums over the Fermi surface, the phonons and their coupling were interpolated onto a much denser mesh.", "The resistivity that is given without an axis is the inverse of the conductivity's mean over directions, the mean free path is a mean too, and the plasma energy a root mean square.", "In our tests on 19 superconductors, which were without spin–orbit coupling, λ in PBEsol missed the value inferred from experiment by a factor of 1.4 on average.", "It's in PBEsol since we don't run r²SCAN's linear response with spin–orbit coupling."], "caution": "Some of these results are doubtful; see the notes after them.", "structure": {"cell": {"a": 7.853, "c": 4.218}, "sites": [["La", "3f", 0.4111, 0, 0], ["Pd", "1a", 0, 0, 0], ["Pd", "2d", "1/3", "2/3", 0.5], ["Pb", "3g", 0.7465, 0, 0.5]], "relaxed_in": "r²SCAN", "starting_structure": "a calculated one from the Materials Project"}, "values": {"resistivity_300K_microohm_cm": 51, "resistivity_by_axis_300K_microohm_cm": {"a": 62, "c": 36}, "resistivity_rise_300K_percent_per_K": 0.34, "resistivity_77K_microohm_cm": 11, "resistivity_of_8nm_wire_along_best_of_three_axes_300K_microohm_cm": 48, "current_weighted_mean_free_path_300K_nm": 9.0, "drude_lifetime_300K_fs": 21, "electronic_thermal_conductivity_by_wiedemann_franz_300K_W_per_m_K": 15, "plasma_energy_eV": 2.2, "plasma_energy_by_axis_eV": {"a": 1.8, "c": 2.7}, "root_mean_square_fermi_speed_1e6_m_per_s": 0.37, "states_of_both_spins_at_fermi_level_per_eV_per_atom": 0.31, "electron_phonon_coupling_lambda": 0.19, "transport_electron_phonon_coupling": 0.2, "phonon_energy_below_which_half_of_the_transport_coupling_lies_meV": 9.4, "phonon_energy_below_which_half_of_the_resistivity_at_77K_lies_meV": 9.1}, "ground_state": {"method": "r²SCAN", "program": "dft", "energy_above_hull_meV_per_atom": 0, "magnetic_order": "none"}, "notes_on_the_results": {"notes": ["The values aren't for the structure given, but for the one to which it relaxes again in PBEsol without spin–orbit coupling, where its volume is 3.5% smaller.", "In μΩ cm, the resistivity is 1207 times the transport coupling, λ_tr, over the square of the plasma energy in eV, times 0.99 for how fully 300 K excites the phonons, and times 0.99 for the rest: the current favours the states that scatter least, and the bands change within kT of the Fermi level. The rise with temperature and the value at 77 K are by Ziman's formula, which at 77 K lay 10 to 80% above the full Boltzmann equation in our tests.", "The wire is a square one along c, the best of three directions at right angles, whose walls scatter every electron diffusely. Wires in other directions may differ: in our two tests on cubic metals, they gave up to 7% more in NiAl, and about twice as much in ReO₃.", "The mean free path isn't scaled to the converged plasma energy, and its convergence with the mesh for the Fermi surface wasn't checked. With an eighth of the points on the mesh for the Fermi surface, the resistivity comes out within 1%, and the wire's differs by 1%. The full mesh's density of states is within 3% of the converged one. The phonons' own mesh wasn't refined. At q = (0, 0, 0.5) and q = (0.5, 0, 0.5) in the reciprocal axes of the cell that is given, where a distortion would double the primitive cell, the phonons are merely interpolated, so an instability there could be missed."]}, "run_times": {"this_property": ["PBEsol single point, 2 runs (9 atoms): 9 s (54 k-points) and 23 s (588 k-points) on 4 vCPUs (Intel Xeon).", "PBEsol relaxation (9 atoms, 225 k-points, 5 steps): 35 s on 4 vCPUs (Intel Xeon).", "PBEsol+SOC DFPT electron–phonon coupling with its ground state, Boltzmann resistivity and Eliashberg equations (9 atoms, 324 k-points, 12-point q-mesh, 6,144-point fine k- and q-mesh): 34 min on 60 vCPUs (Intel Xeon).", "Together these used 34 vCPU-hours."]}}